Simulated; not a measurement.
{"formula": "RuPd3In4", "space_group": "P4/mmm", "property": "Bader charges", "method": {"name": "r²SCAN, with Bader's analysis of the density", "program": "our DFT code", "known_error": "In our tests on over 100 crystals, our DFT code's and VASP's mean charges of an element differed by 0.01 e in the median, and by about 0.3 e at most, in perchlorates, where our DFT code's match a calculation with all the electrons."}, "notes": ["A Bader charge is not an oxidation state: in a salt it's usually smaller, and in an alloy it also counts how the atoms share the space.", "Our own script averages the atoms' charges, and gives any maximum of the density on a bond between two like atoms of a non-metal or metalloid to those atoms.", "Electrons between the atoms, as in an electride, count as an atom's unless the density has a maximum there."], "structure": {"cell": {"a": 3.238, "c": 13.088}, "sites": [["Ru", "1a", 0, 0, 0], ["Pd", "1b", 0, 0, 0.5], ["Pd", "2g", 0, 0, 0.2461], ["In", "2h", 0.5, 0.5, 0.119], ["In", "2h", 0.5, 0.5, 0.3738]], "relaxed_in": "r²SCAN", "starting_structure": "a calculated one from the Alexandria database"}, "values": {"mean_charges_e": {"Ru": -0.64, "Pd": -0.61, "In": 0.61}, "mean_basin_volumes_Å3": {"Ru": 18.2, "Pd": 18.4, "In": 15.9}}, "ground_state": {"method": "r²SCAN", "program": "our DFT code", "energy_above_hull_meV_per_atom": 52, "magnetic_order": "none"}, "run_times": {"this_property": ["Our DFT code, r²SCAN single point with Bader charges (8 atoms, 676 k-points): 20 s on 4 vCPUs (AMD EPYC)."]}}